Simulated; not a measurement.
{"formula": "TiNb4Rh5", "space_group": "P4/mmm", "property": "relaxed structure and formation energy", "method": {"name": "r²SCAN", "program": "dft", "known_error": "On alloys and other crystals with few anions or none in our tests, it missed measured formation enthalpies by 0.05 eV per atom and volumes by 1.5% on average. Its competing phases and elements may have used any of our builds. Put on one zero, their energies agreed within 0.13 meV per atom in nine of ten, but about one magnetic run in fifty ended in another state."}, "notes": ["A learned potential took the relaxation's first steps, and DFT finished it. No distortion of lower symmetry was looked for, except any that an order of spins or orbitals brings, so the crystal may be unstable against one.", "The hull is built from a list of measured and predicted phases of these elements, in the same method. Most of those were relaxed by a learned potential and then loosely by DFT, which in a few left the potential's cell as it was.", "In our tests the cohesive energies of 22 transition metals missed by 0.4 eV per atom on average, and a compound carries its elements' errors in proportion.", "The states at the Fermi level are averaged over about 0.1 eV.", "A label such as Nb1 counts that element's sites, in the structure's order.", "The formation energy is relative to ω-Ti (lower in r²SCAN than its usual form), bcc Nb and fcc Rh.", "Our list of phases has no other structure of this formula, so none was compared."], "structure": {"cell": {"a": 2.873, "c": 18.718}, "sites": [["Ti", "1a", 0, 0, 0], ["Nb", "2g", 0, 0, 0.1938], ["Nb", "2g", 0, 0, 0.3978], ["Rh", "1d", 0.5, 0.5, 0.5], ["Rh", "2h", 0.5, 0.5, 0.087], ["Rh", "2h", 0.5, 0.5, 0.2961]], "relaxed_in": "r²SCAN", "before_relaxation": {"source": "a calculated one from the Alexandria database", "space_group": "P4/mmm", "cell": {"a": 2.905, "c": 18.737}, "sites": [["Ti", "1a", 0, 0, 0], ["Nb", "2g", 0, 0, 0.1937], ["Nb", "2g", 0, 0, 0.3979], ["Rh", "1d", 0.5, 0.5, 0.5], ["Rh", "2h", 0.5, 0.5, 0.0874], ["Rh", "2h", 0.5, 0.5, 0.2958]]}}, "values": {"formation_energy_eV_per_atom": -0.529, "energy_above_hull_meV_per_atom": 23, "cohesive_energy_eV_per_atom": 6.29, "band_gap_eV": 0.0, "states_at_fermi_level_per_eV_per_atom": 0.73, "unenhanced_sommerfeld_coefficient_mJ_per_K2_per_mol_of_atoms": 1.73, "density_g_per_cm3": 10.04, "volume_Å3_per_atom": 15.45, "magnetic_order": "none", "dimensions_of_bonding": 3, "is_polar": false, "nearest_neighbours_Å": {"Ti–Rh": 2.6, "Nb–Rh": 2.78}, "neighbours": {"Ti": "8 Rh at 2.60 Å and 4 Ti at 2.87 Å [cuboctahedron]", "Nb1": "8 Rh (4 at 2.79 and 4 at 2.85 Å) and 4 Nb at 2.87 Å [cuboctahedron]", "Nb2": "8 Rh (4 at 2.78 and 4 at 2.79 Å) and 4 Nb at 2.87 Å [cuboctahedron]", "Rh1": "8 Nb at 2.79 Å and 4 Rh at 2.87 Å [cuboctahedron]", "Rh2": "4 Ti at 2.60 Å, 4 Nb at 2.85 Å and 4 Rh at 2.87 Å", "Rh3": "8 Nb (4 at 2.78 and 4 at 2.79 Å) and 4 Rh at 2.87 Å [cuboctahedron]"}, "shortest_distances_of_other_pairs_Å": {"Ti–Nb": 3.63}, "lowest_mixture_of_other_formulas": [{"formula": "TiNb5Rh6", "space_group": "Immm", "share_of_atoms": 0.9, "formation_energy_eV_per_atom": -0.54, "structure_is_by_analogy": true}, {"formula": "Ti3Rh5", "space_group": "Pbam", "share_of_atoms": 0.067, "formation_energy_eV_per_atom": -0.838, "structure_is_from": "the Materials Project"}, {"formula": "Nb3Rh", "space_group": "Pm-3n", "share_of_atoms": 0.033, "formation_energy_eV_per_atom": -0.315, "structure_is_from": "the Materials Project"}], "energy_above_that_mixture_meV_per_atom": 23}, "notes_on_the_results": {"notes": ["The relaxed crystal is itself among the listed phases, one from Alexandria.", "No lower state came from starting with parallel or opposed spins. The first, coarse run had moments, which died in the relaxation."]}, "run_times": {"relaxation_and_ground_state": ["The learned potential PET-MAD, first guess at the structure, which DFT may not use (10 atoms): 10 s on 4 vCPUs (AMD EPYC).", "r²SCAN single point, 11 runs: from 8 s (10 atoms, 242 k-points, light settings) to 31 s (10 atoms, 196 k-points, spin-polarised, light settings) on 4 vCPUs (AMD EPYC), summing to 3.1 min.", "r²SCAN single point (20 atoms, 121 k-points, spin-polarised, light settings): 13 s on 16 vCPUs (AMD EPYC).", "r²SCAN relaxation, 3 runs (10 atoms, 5 steps): from 10 s to 15 s (both of those: 242 k-points, spin-polarised) on 16 vCPUs (AMD EPYC), summing to 38 s.", "r²SCAN single point with band energies (10 atoms, 392 k-points, bands at 167 k-points): 10 s on 16 vCPUs (AMD EPYC).", "Together these used 29 vCPU-minutes."]}}